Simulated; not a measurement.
{"formula": "MgSiN2", "space_group": "Pna2_1", "property": "point defect", "of": {"defect": "N on Si's site"}, "method": {"name": "r²SCAN supercell at one k-point, searched from several starting structures in PBEsol, corrected for its size, and set against HSE06's band edges", "program": "VASP 6.6.1, with our DFT code for the band edges and the permittivity, and pydefect 0.10.1 for the correction", "known_error": "This sort of defect wasn't checked systematically, but donors' levels deeper than 0.1 eV were 0.4 eV from measured ones on average, and anion vacancies' 0.6 eV; formation energies were 0.5 eV off for Schottky and Frenkel pairs, nearly all in halides, and a like calculation of neutral oxygen vacancies was 0.8 eV off."}, "notes": ["Charges from +1 to −3 were calculated, in a supercell of 64 atoms whose images lie 9.7 Å apart. There, at one mean-value k-point, away from Γ, VASP relaxed 18 defect structures with PBEsol, and then, with r²SCAN, the best at each charge that the defect held. A relaxation stops, often at its first step in the second functional, once it is predicted to gain under 4 meV more in the first or 8 meV in the second, and that gain is counted. One that runs out of steps may have up to 50 meV left. The size correction (after Kumagai and Oba) uses a static permittivity of 7.5 to 9.3 by axis.", "N₂ is taken as no richer than at 1000 K and 1 bar, and all else is at 0 K.", "The remaining notes are on the crystal's structure and ground state.", "The gap in r²SCAN is typically 20 to 30% too narrow, by our tests."], "caution": "Some of these results are doubtful; see the notes after them.", "structure": {"cell": {"a": 5.271, "b": 6.454, "c": 4.985}, "sites": [["Mg", "4a", 0.0846, 0.1228, 0], ["Si", "4a", 0.0701, 0.6255, 0.0124], ["N", "4a", 0.0484, 0.5953, 0.3594], ["N", "4a", 0.1094, 0.1557, 0.423]], "relaxed_in": "r²SCAN", "starting_structure": "a calculated one from the Materials Project"}, "values": {"host_band_gap_eV": 5.53, "stable_charges": null, "transition_levels": [{"charges": "+1/0", "above_valence_band_eV": 1.84, "below_conduction_band_eV": 3.69}, {"charges": "0/-1", "above_valence_band_eV": 2.86, "below_conduction_band_eV": 2.67}, {"charges": "-1/-2", "above_valence_band_eV": 3.98, "below_conduction_band_eV": 1.55}, {"charges": "-2/-3", "above_valence_band_eV": null, "below_conduction_band_eV": null}], "formation_energy_with_fermi_level_at_valence_band_top_eV": {"+1": 6.28, "0": 8.12, "-1": 10.98, "-2": 14.96, "-3": 19.98}, "formation_energy_with_fermi_level_in_mid_gap_eV": 8.12, "growth_for_these_energies": {"favours_the_defect": "most", "chemical_potentials_from_elements_at_0_K_eV": {"N": -1.03, "Si": -2.57}, "in_equilibrium_with": ["N₂ gas at 1000 K and 1 bar", "solid Mg₃N₂ from the Materials Project"]}, "opposite_growth": {"chemical_potentials_from_elements_at_0_K_eV": {"N": -2.58, "Si": 0.0}, "in_equilibrium_with": ["elemental Si", "solid Mg₂Si from the Materials Project"], "adds_to_formation_energy_eV": 4.12}, "unpaired_electrons": {"+1": 0, "0": 1, "-1": 0, "-2": 1, "-3": 0}, "capture_of_a_carrier": {"charge_before": -1, "captures": "hole", "zero_phonon_line_eV": 2.86, "relaxation_energy_eV": 1.01, "mean_phonon_energy_meV": 67, "huang_rhys_factor": 14.9, "classical_barrier_to_nonradiative_capture_eV": 0.85, "emission_peak_if_radiative_eV": 1.85, "emission_width_at_300_K_eV": 0.66}}, "ground_state": {"method": "r²SCAN", "program": "our DFT code", "energy_above_hull_meV_per_atom": 0, "magnetic_order": "none"}, "notes_on_the_results": {"notes": ["Aligned by the mean electrostatic potential, HSE06's valence-band top lies 0.67 eV below r²SCAN's, and its conduction-band bottom 0.09 eV above r²SCAN's, whose gap is 4.78 eV with the supercell's settings. Unless it is said below, a deep level stays put while those edges move, so its depth changes by that edge's shift.", "At a charge of +1, it has 4 N at 1.49 to 1.56 Å, where Si had 4 N at 1.73 to 1.76 Å. At a charge of 0, with one unpaired electron and 63% of the atoms' spin on one N, it has 3 N at 1.42 Å, where Si had 4 N at 1.73 to 1.76 Å, and lies 0.6 Å off the site. At a charge of −1, it has 3 N at 1.50 Å, where Si had 4 N at 1.73 to 1.76 Å, and lies 1.0 Å off the site. At a charge of −2, with one unpaired electron and 62% of the atoms' spin on one N, it has 2 N at 1.43 to 1.46 Å, where Si had 4 N at 1.73 to 1.76 Å, and lies 1.2 Å off the site. At a charge of −3, it has 2 N at 1.50 Å, where Si had 4 N at 1.73 to 1.76 Å, and lies 1.3 Å off the site, and one N atom has moved 0.7 Å away from the defect's site.", "At a charge of −1 the defect can capture a hole from the valence-band top, which frees 2.86 eV. The atoms then move, by 2.1 amu^½ Å in mass-weighted distance, and give 1.01 eV to phonons, so the emission peaks at 1.85 eV. Of that relaxation, 0.27 eV is the correction for the cell's size, mostly for the ions' polarisation beyond it. The motion and its forces are only those within the cell. By the forces that set off that motion, the phonons' mean energy is 67 meV, and so the Huang–Rhys factor is 15. That makes the band 0.61 eV wide at half its height in the cold, and 0.66 eV at 300 K. The two states' parabolas cross 0.85 eV up, which is the classical barrier to capture without light. Any error in HSE06's gap passes into these energies. Stiff modes rule the phonons' mean energy, so the Huang–Rhys factor is a lower bound. In our tests in GaN, this method's emission peaks were 0.15 to 0.9 eV too low.", "A separate search, for the crystal's doping limits, found this defect lower, with a formation energy at the valence-band top of 23.79 eV at a charge of −4 and 30.78 eV at −5. So which charges are stable isn't settled, nor is any level or energy that this undercuts.", "These numbers aren't settled, and are only for information. The charges that came out stable are +1, 0, −1, −2 and −3. Counted from the valence-band top, the runs put the level (−2/−3) at 5.02 eV.", "The size correction reaches 2.9 eV, so the energy at a charge of −3 is less sure. Only the nearest neighbours are listed, so longer bonds may be left out. HSE06 often makes so wide a gap too narrow, by a few tenths of an eV or, in the widest, by over 2 eV, so levels may lie further from one edge or both than is given, and one just inside the true gap may be missed. The edges' error also passes into the formation energies of charged states, and of those with a shallow or localised carrier.", "The remaining notes are on the crystal's structure and ground state.", "Learned potentials relaxed some other structures of this formula and put them higher, and DFT didn't calculate them, so one may still be lower."]}, "run_times": {"this_property": ["Our DFT code, r²SCAN single point (16 atoms, 72 k-points): 8 s on 4 vCPUs (Intel Xeon).", "Our DFT code, HSE06 single point with band energies (16 atoms, 36 k-points, bands at 1 k-point): 19 s on 16 vCPUs (AMD EPYC).", "Our DFT code, r²SCAN single point with band energies (16 atoms, 108 k-points, bands at 4 k-points): 9 s on 4 vCPUs (AMD EPYC).", "Our DFT code, r²SCAN DFPT Γ-point phonons, permittivity and Born charges with their ground state (16 atoms, 72 k-points, 288-point k-mesh for the field's response in a reduced basis): 4.5 min on 16 vCPUs (AMD EPYC).", "pydefect, finite-size charge corrections, 20 runs: 1 to 3 s each on 4 vCPUs, summing to 39 s.", "Its runs, timed or not, include those on the perfect crystal, and any on an element, but not those behind its hull of competing phases."]}}